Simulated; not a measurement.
{"formula": "CsRuOsO6", "space_group": "Imma", "property": "relaxed structure and formation energy", "method": {"name": "r²SCAN", "program": "dft", "known_error": "On oxides and halides in our tests, it missed measured formation enthalpies by 0.07 eV per atom and volumes by 1% on average. Its competing phases and elements may have used any of our builds. Put on one zero, their energies agreed within 0.13 meV per atom in nine of ten, but about one magnetic run in fifty ended in another state."}, "notes": ["A learned potential took the relaxation's first steps, and DFT finished it. No distortion of lower symmetry was looked for, except any that an order of spins or orbitals brings, so the crystal may be unstable against one.", "The values with spin–orbit coupling rest on a further run, with no atom moved and the spins started along c. All the others leave it out.", "The hull is built from a list of measured and predicted phases of these elements, in the same method. Most of those were relaxed by a learned potential and then loosely by DFT, which in a few left the potential's cell as it was.", "In our tests the cohesive energies of 22 transition metals missed by 0.4 eV per atom on average, and a compound carries its elements' errors in proportion.", "A label such as O1 counts that element's sites, in the structure's order.", "The formation energy is relative to bcc Cs, hcp Ru, hcp Os and O₂ molecules.", "Our list of phases has no other structure of this formula, so none was compared.", "Without a U, r²SCAN can turn an insulating oxide or halide with moments into a metal.", "The magnetic orders were compared without spin–orbit coupling, which is strong on Ru and Os, and can change which is lowest.", "r²SCAN can give a metal moments that are too large, or that the real one lacks, and can choose the wrong order."], "caution": "Some of these results are doubtful; see the notes after them.", "values": {"formation_energy_eV_per_atom": -1.327, "energy_above_hull_meV_per_atom": 1, "cohesive_energy_eV_per_atom": 4.9, "band_gap_eV": 0.0, "states_at_fermi_level_per_eV_per_atom": 0.22, "unenhanced_sommerfeld_coefficient_mJ_per_K2_per_mol_of_atoms": 0.51, "density_g_per_cm3": 6.61, "volume_Å3_per_atom": 14.51, "magnetic_order": "antiferromagnetic", "kind_of_order_is_decided_in_this_method": true, "net_moment_μB_per_formula_unit": 0.0, "formation_energy_with_spin_orbit_eV_per_atom": -1.332, "band_gap_with_spin_orbit_eV": 0.0, "states_at_fermi_level_with_spin_orbit_per_eV_per_atom": 0.25, "dimensions_of_bonding": 3, "is_polar": false, "nearest_neighbours_Å": {"Os–O": 1.87, "Ru–O": 1.89, "Cs–O": 3.14}, "neighbours": {"Cs": "18 O (6 at 3.14 to 3.17 and 12 at 3.62 to 3.66 Å)", "Ru": "6 O (2 at 1.89 and 4 at 1.95 Å) [RuO₆ octahedron]", "Os": "6 O (4 at 1.87 and 2 at 1.91 Å) [OsO₆ octahedron]", "O1": "2 Ru at 1.89 Å (140° apart) and 3 Cs (1 at 3.16 and 2 at 3.66 Å)", "O2": "2 Os at 1.91 Å (141° apart) and 3 Cs (1 at 3.17 and 2 at 3.62 Å)", "O3": "1 Os at 1.87 Å, 1 Ru at 1.95 Å (Os–O–Ru 139°) and 3 Cs (1 at 3.14 and 2 at 3.64 Å)"}, "shortest_distances_of_other_pairs_Å": {"Ru–Ru": 3.57, "Ru–Os": 3.59, "Os–Os": 3.61}, "lowest_mixture_of_other_formulas": [{"formula": "CsOsO4", "space_group": "Pnma", "share_of_atoms": 0.667, "formation_energy_eV_per_atom": -1.395, "structure_is_by_analogy": true}, {"formula": "RuO2", "space_group": "P4_2/mnm", "share_of_atoms": 0.333, "formation_energy_eV_per_atom": -1.193, "structure_is_from": "the Materials Project"}], "energy_above_that_mixture_meV_per_atom": 1}, "structure": {"cell": {"a": 7.132, "b": 7.218, "c": 10.149}, "sites": [["Cs", "4e", 0, 0.25, 0.6246], ["Ru", "4c", 0.25, 0.25, 0.25], ["Os", "4a", 0, 0, 0], ["O", "4e", 0, 0.25, 0.3131], ["O", "4e", 0, 0.25, 0.937], ["O", "16j", 0.1871, 0.0561, 0.123]], "relaxed_in": "r²SCAN", "before_relaxation": {"source": "a calculated one from the Alexandria database", "space_group": "Imma", "cell": {"a": 7.204, "b": 7.299, "c": 10.316}, "sites": [["Cs", "4e", 0, 0.25, 0.6223], ["Ru", "4c", 0.25, 0.25, 0.25], ["Os", "4a", 0, 0, 0], ["O", "4e", 0, 0.25, 0.3114], ["O", "4e", 0, 0.25, 0.9325], ["O", "16j", 0.1875, 0.0601, 0.1205]]}}, "notes_on_the_results": {"notes": ["The states at the Fermi level are averaged over about 0.1 eV. Its bands overlap so little that this average may be what gives it most of them, so they and the Sommerfeld coefficient are only rough.", "Through its 6 O, Ru shares corners with 2 Ru (Ru–O–Ru 140°) and 4 Os. Through its 6 O, Os shares corners with 4 Ru and 2 Os (Os–O–Os 141°). That count leaves out Cs.", "In its magnetic order, a distortion shifts atoms by up to 0.07 Å, which is averaged out in the structure that is given. Before that averaging, Ru has 6 O (2 at 1.89, 2 at 1.92 and 2 at 1.99 Å).", "It has no gap, as the valence and conduction bands overlap, by at least 0.14 eV.", "With spin–orbit coupling it has no gap, as the valence and conduction bands overlap by at least 0.14 eV. Without it there is none, as they overlap by at least 0.14 eV. The two overlaps come from different k-points, so a change in them needn't all be the coupling's."]}, "run_times": {"relaxation_and_ground_state": ["The learned potential PET-MAD, first guess at the structure, which DFT may not use (18 atoms): 12 s on 4 vCPUs (AMD EPYC).", "r²SCAN single point (18 atoms, 48 k-points, spin-polarised): 6.1 min on 4 vCPUs (Intel Xeon).", "r²SCAN relaxation, 5 runs (spin-polarised): from 41 s (18 atoms, 144 k-points, 5 steps) to 2.2 min (36 atoms, 72 k-points, 9 steps) on 16 vCPUs (Intel Xeon), summing to 7.2 min.", "r²SCAN single point, 4 runs (18 atoms, light settings): from 19 s (4×4×4 k-mesh) to 40 s (4×4×4 k-mesh, spin-polarised) on 4 vCPUs (Intel Xeon), summing to 2.2 min.", "r²SCAN single point, 15 runs (spin-polarised): from 11 s (18 atoms, 4×4×4 k-mesh, light settings) to 1.7 min (36 atoms, 192 k-points) on 16 vCPUs, summing to 8.8 min.", "r²SCAN single point with band energies, 2 runs (36 atoms, 192 k-points, spin-polarised): 2.9 min (bands at 28 k-points) and 3.0 min (bands at 107 k-points) on 16 vCPUs (Intel Xeon).", "r²SCAN single point with density of states (36 atoms, 32 k-points, 256-point k-mesh for the density of states, spin-polarised): 96 s on 16 vCPUs (Intel Xeon).", "r²SCAN+SOC single point with density of states (36 atoms, 32 k-points, 256-point k-mesh for the density of states): 3.6 min on 16 vCPUs (Intel Xeon).", "r²SCAN+SOC single point with band energies (36 atoms, 32 k-points, bands at 15 k-points): 2.5 min on 16 vCPUs (Intel Xeon).", "Together these used 8.5 vCPU-hours."]}}